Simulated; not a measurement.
{"formula": "BiSb3Se6", "space_group": "P2_1/m", "property": "point defect", "of": {"defect": "Bi vacancy"}, "method": {"name": "r²SCAN+rVV10 supercell at one k-point, searched from several starting structures in PBEsol, corrected for its size, and set against HSE06's band edges", "program": "VASP 6.6.1, with our DFT code for the band edges and the permittivity, and pydefect 0.10.1 for the correction"}, "notes": ["Charges from +1 to −3 were calculated, in a supercell of 60 atoms whose images lie 11.9 Å apart. There, at one mean-value k-point, away from Γ, VASP relaxed 39 defect structures with PBEsol, and then, with r²SCAN+rVV10, the best at each charge that the defect held. A relaxation stops, often at its first step in the second functional, once it is predicted to gain under 4 meV more in the first or 8 meV in the second, and that gain is counted. One that runs out of steps may have up to 50 meV left. The size correction (after Kumagai and Oba) uses a static permittivity of 31 to 135 by axis.", "At a charge of −1 or above, the vacancy's holes can bond the anions around it in many ways. So further starting structures brought those anions together, or moved one towards the empty site. The most promising new structures, if any, were also relaxed in r²SCAN+rVV10, and count where it finds them clearly lower. A still lower one isn't ruled out.", "The remaining notes are on the crystal's structure and ground state.", "The ground state's band edges weren't searched for again with spin–orbit coupling, so its gap with that may be too wide. The ground state's two gaps alone don't show whether spin–orbit coupling has inverted the bands.", "Without spin–orbit coupling, the gap in r²SCAN+rVV10 of a compound of Pb, Bi or Po can be far wider than the real one, as it is in PbTe and Bi₂Te₃.", "With spin–orbit coupling a gap in r²SCAN+rVV10 is usually too narrow, unless the bands are inverted, so it needn't be nearer the real one than the gap without."], "caution": "Some of these results are doubtful; see the notes after them.", "structure": {"cell": {"a": 11.912, "b": 4.034, "c": 12.282, "beta": 105.68}, "sites": [["Bi", "2e", 0.1757, 0.25, 0.4963], ["Sb", "2e", 0.3521, 0.25, 0.9323], ["Sb", "2e", 0.5865, 0.25, 0.6448], ["Sb", "2e", 0.9426, 0.25, 0.1678], ["Se", "2e", 0.1313, 0.25, 0.9836], ["Se", "2e", 0.2521, 0.25, 0.2946], ["Se", "2e", 0.5859, 0.25, 0.9066], ["Se", "2e", 0.6128, 0.25, 0.4397], ["Se", "2e", 0.7589, 0.25, 0.2428], ["Se", "2e", 0.975, 0.25, 0.6204]], "relaxed_in": "r²SCAN+rVV10", "starting_structure": "a calculated one from the Alexandria database"}, "values": {"host_band_gap_eV": 0.83, "stable_charges": [1, -3], "further_charges_may_be_stable": true, "transition_levels": [{"charges": "+1/-3", "above_valence_band_eV": 0.07, "below_conduction_band_eV": 0.76}], "formation_energy_with_fermi_level_at_valence_band_top_eV": {"+1": 0.91, "-3": 1.17}, "formation_energy_with_fermi_level_in_mid_gap_eV": -0.07, "growth_for_these_energies": {"favours_the_defect": "most", "chemical_potentials_from_elements_at_0_K_eV": {"Bi": -1.08}, "in_equilibrium_with": ["the phases into which the crystal would decompose, in its place", "solid Bi₂Se₃ from the Materials Project", "solid Sb₂Se₃ from the Materials Project", "solid SbSe₂ (structure by analogy)"]}, "opposite_growth": {"chemical_potentials_from_elements_at_0_K_eV": {"Bi": -0.37}, "in_equilibrium_with": ["the phases into which the crystal would decompose, in its place", "elemental Sb", "solid Bi₂Se₃ from the Materials Project", "solid Sb₂Se₃ from the Materials Project"], "adds_to_formation_energy_eV": 0.71}}, "ground_state": {"method": "r²SCAN+rVV10", "program": "our DFT code", "energy_above_hull_meV_per_atom": 23, "magnetic_order": "none"}, "notes_on_the_results": {"notes": ["Aligned by the mean electrostatic potential, HSE06's valence-band top lies 0.16 eV below r²SCAN+rVV10's, and its conduction-band bottom 0.12 eV above r²SCAN+rVV10's, whose gap is 0.55 eV with the supercell's settings. These values leave out spin–orbit coupling, which narrows the ground state's gap by 0.24 eV. Unless it is said below, a deep level stays put while those edges move, so its depth changes by that edge's shift.", "The level (+1/−3) takes more than one electron at once (negative U), and there the charge 0 lies 0.17 eV higher by a hydrogen-like estimate, −1 lies 0.11 eV higher by a hydrogen-like estimate and −2 lies 0.05 eV higher by a hydrogen-like estimate.", "At a charge of −3, its 6 nearest Se (at first 2.82 to 3.16 Å away) move by up to 0.2 Å outwards and 0.2 Å inwards. At a charge of +1, one Se atom nearby moves 2.3 Å, into the empty site, and then has 2 Se at 2.46 to 2.50 Å.", "At a charge of −1 it or the atoms near it can rearrange, but the best such structure that was found misses being stable by 0.22 eV where it comes nearest: its 6 nearest Se (at first 2.82 to 3.16 Å away) move by up to 0.2 Å outwards and 0.5 Å inwards, and two Se have formed a bond of 2.40 Å.", "These energies put the crystal 23 meV per atom above its competing phases of other formulas, which is within the functional's error, so it is taken as level with them, which narrows the chemical potentials' range or fixes them.", "With the Fermi level less than 0.44 eV below the conduction-band bottom its energy is below zero, so it would form until it had pushed the Fermi level back.", "The level (+1/−3) lies so near the valence-band top that the charge +1 may not be stable. Only the nearest neighbours are listed, so longer bonds may be left out."], "on_the_method": {"known_error": "This sort of defect wasn't checked systematically, but donors' levels deeper than 0.1 eV were 0.4 eV from measured ones on average, and anion vacancies' 0.6 eV; formation energies were 0.5 eV off for Schottky and Frenkel pairs, nearly all in halides, and a like calculation of neutral oxygen vacancies was 0.8 eV off."}}, "run_times": {"this_property": ["Our DFT code, r²SCAN single point, 2 runs (20 atoms): 9 s (18 k-points) and 41 s (72 k-points) on 4 vCPUs.", "Our DFT code, r²SCAN single point with band energies, 2 runs (20 atoms, 48 k-points): 61 s (bands at 26 k-points) and 90 s (bands at 101 k-points) on 4 vCPUs (Intel Xeon 6975P-C).", "Our DFT code, r²SCAN single point with band energies (20 atoms, 48 k-points, bands at 53 k-points): 3 s on one H100 GPU.", "Our DFT code, HSE06 single point with band energies (20 atoms, 36 k-points, bands at 7 k-points): 2.4 h on 32 vCPUs (Intel Xeon).", "Our DFT code, r²SCAN single point with band energies (20 atoms, 36 k-points, bands at 4 k-points): 65 s on 4 vCPUs (Intel Xeon).", "Our DFT code, r²SCAN DFPT Γ-point phonons, permittivity and Born charges with their ground state (20 atoms, 48 k-points, 144-point k-mesh for the density and further k-points of its own for the field's response): 6.9 min on 16 vCPUs (AMD EPYC).", "Our DFT code, r²SCAN DFPT Γ-point phonons with their ground state (20 atoms, 180 k-points): 5.4 min on 16 vCPUs (AMD EPYC).", "pydefect, finite-size charge corrections, 40 runs: 1 to 5 s each on 4 vCPUs, summing to 88 s.", "Its runs, timed or not, include those on the perfect crystal, and any on an element, but not those behind its hull of competing phases."]}}